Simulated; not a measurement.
{"material": "amorphous TiO₂ on Ge", "family": "amorphous insulators on silicon, germanium and other cubic channels", "design": {"channel": "Ge", "host": "Ti", "guest": null, "share": 0.2, "nitrogen": 0}, "what": "one periodic stack of amorphous TiO₂ and Ge(001), with two interfaces", "formula": "Ti42Ge88O100", "method": "A stack is periodic, with two abrupt interfaces on Ge(001), and has no native oxide, interlayer, hydrogen or fixed charge. The insulator has just enough extra anions to take the electrons of the faces' cut bonds. The insulator was melted and quenched between the faces by the learned potential PET-MAD, with every mass set to 25 u, under restraints that keep the channel whole, its back bonds free of anions, the anions apart and the film unpolarised. Then r²SCAN relaxed it for up to about eight steps at one k-point, with the channel's inner planes held, and lined up the two sides by the potentials at their atoms. The insulator's edges are medians over 6 cells of the glass alone, which PET-MAD quenched and r²SCAN relaxed. They are from PBE0 with 1/ε∞ of exact exchange, in one snapshot of PET-MAD's zero-point and 300 K vibrations. The channel's edges are HSE06's at r²SCAN's lattice, with the valence edge raised as spin–orbit coupling raises r²SCAN's. The code is our DFT code, but for the channel's lattice and spin–orbit shift and the glass's ε∞, which are VASP's.", "check_against_measurements": {"summary": "This method failed its check, against internal photoemission from one group on 12 channels and photoemission from seven groups on silicon. Between channels, a change in the insulator's conduction edge over the channel's valence edge was 0.68 eV off (root mean square), where 0.5 was allowed and predicting no change gives 0.70. A change of insulator was 0.69 eV off for electrons, against 0.64, and 0.87 for holes, against 0.92. Without silica, both were about twice as far off as predicting no change. Against internal photoemission, the conduction edges of insulators other than silica lay 0.5 eV too low on silicon, on average, and 0.5 eV too high on germanium. Barriers for holes were 0.7 eV too high on average, and Al₂O₃'s and HfO₂'s on silicon 0.9 to 2.3 eV too high. Nine of the alloy channels weren't compared, SiGe among them. The channel's gap, which the barrier for electrons subtracts, is unchecked, as are the density, the permittivity and the bonds.", "properties": {}}, "caveats": ["The potential feels no long-range field, and it sets where the ions near the interface end up, and so the interface's dipole. Melting eight pairs again in r²SCAN moved their mean barriers by up to 0.7 eV, and the standard errors leave that out.", "A stack has a gap if r²SCAN gives it over 0.3 eV at its one k-point. The others are averaged in, and the mean is unsound if they are the majority.", "By our own rule, a cell is partly crystallised if its cations' strongest Bragg peak is over half a perfect crystal's. Glassy ones have 0.15 to 0.4 of it, and some lie between.", "The hybrid's gaps of these glasses can miss those of real films by about 2 eV either way. Silica's is 9.9 eV against a measured 8.9 (Afanas'ev and Stesmans, 2000)."], "this_stack": {"electron_barrier_ev": 0.884, "hole_barrier_ev": 3.157, "r2scan_gap_at_one_k_point_ev": 0.424}, "mean_of_all_stacks": {"electron_barrier_ev": 0.962, "hole_barrier_ev": 3.081, "percent_with_a_gap": 100.0}, "partly_crystallised": false, "strongest_bragg_peak_of_the_cations": 0.213, "mean_atom_of_the_channel_faces": {"bonds_to_insulator_anions": 2.062, "bonds_to_insulator_cations": 0.0, "bonds_along_the_face": 0.0, "share_with_under_four_bonds": 0.062}, "largest_force_left_ev_angstrom": 0.19, "quench_ps": 14.1, "structure_from_learned_potential": {"lattice_angstrom": [[11.361, 0.0, 0.0], [0.0, 11.361, 0.0], [0.0, 0.0, 32.125]], "sites_fractional": [["Ge", 0.001, 0.984, 0.4354], ["Ge", 0.2612, 0.2871, 0.4391], ["Ge", 0.0212, 0.5253, 0.4612], ["Ge", 0.2421, 0.7309, 0.4434], ["Ge", 0.4763, 0.0334, 0.4579], ["Ge", 0.723, 0.1711, 0.464], ["Ge", 0.4991, 0.4601, 0.4425], ["Ge", 0.7805, 0.7863, 0.4448], ["Ge", 0.1138, 0.4013, 0.4001], ["Ge", 0.3688, 0.1294, 0.3979], ["Ge", 0.1344, 0.8654, 0.394], ["Ge", 0.3884, 0.6188, 0.4012], ["Ge", 0.6433, 0.3515, 0.3987], ["Ge", 0.8658, 0.1317, 0.4021], ["Ge", 0.6175, 0.8922, 0.404], ["Ge", 0.88, 0.6194, 0.4041], ["Ge", 0.9998, 0.2574, 0.3574], ["Ge", 0.2524, 0.0003, 0.3533], ["Ge", 0.9961, 0.7441, 0.3545], ["Ge", 0.2543, 0.5045, 0.3547], ["Ge", 0.5014, 0.2494, 0.354], ["Ge", 0.7475, 0.0013, 0.3554], ["Ge", 0.506, 0.7548, 0.3571], ["Ge", 0.7501, 0.5006, 0.3565], ["Ge", 0.125, 0.125, 0.3094], ["Ge", 0.375, 0.375, 0.3094], ["Ge", 0.125, 0.625, 0.3094], ["Ge", 0.375, 0.875, 0.3094], ["Ge", 0.625, 0.125, 0.3094], ["Ge", 0.875, 0.375, 0.3094], ["Ge", 0.625, 0.625, 0.3094], ["Ge", 0.875, 0.875, 0.3094], ["Ge", 0.0, 0.0, 0.2652], ["Ge", 0.25, 0.25, 0.2652], ["Ge", 0.0, 0.5, 0.2652], ["Ge", 0.25, 0.75, 0.2652], ["Ge", 0.5, 0.0, 0.2652], ["Ge", 0.75, 0.25, 0.2652], ["Ge", 0.5, 0.5, 0.2652], ["Ge", 0.75, 0.75, 0.2652], ["Ge", 0.125, 0.375, 0.221], ["Ge", 0.375, 0.125, 0.221], ["Ge", 0.125, 0.875, 0.221], ["Ge", 0.375, 0.625, 0.221], ["Ge", 0.625, 0.375, 0.221], ["Ge", 0.875, 0.125, 0.221], ["Ge", 0.625, 0.875, 0.221], ["Ge", 0.875, 0.625, 0.221], ["Ge", 0.0, 0.25, 0.1768], ["Ge", 0.25, 0.0, 0.1768], ["Ge", 0.0, 0.75, 0.1768], ["Ge", 0.25, 0.5, 0.1768], ["Ge", 0.5, 0.25, 0.1768], ["Ge", 0.75, 0.0, 0.1768], ["Ge", 0.5, 0.75, 0.1768], ["Ge", 0.75, 0.5, 0.1768], ["Ge", 0.125, 0.125, 0.1326], ["Ge", 0.375, 0.375, 0.1326], ["Ge", 0.125, 0.625, 0.1326], ["Ge", 0.375, 0.875, 0.1326], ["Ge", 0.625, 0.125, 0.1326], ["Ge", 0.875, 0.375, 0.1326], ["Ge", 0.625, 0.625, 0.1326], ["Ge", 0.875, 0.875, 0.1326], ["Ge", 0.0004, 0.0002, 0.0874], ["Ge", 0.2532, 0.2478, 0.0864], ["Ge", 0.0046, 0.494, 0.0886], ["Ge", 0.2433, 0.7584, 0.09], ["Ge", 0.5049, 0.9941, 0.09], ["Ge", 0.7471, 0.2541, 0.0901], ["Ge", 0.4985, 0.5015, 0.0874], ["Ge", 0.7509, 0.7483, 0.0872], ["Ge", 0.1297, 0.3746, 0.0415], ["Ge", 0.3839, 0.1158, 0.0464], ["Ge", 0.1259, 0.8796, 0.0419], ["Ge", 0.3639, 0.6304, 0.0489], ["Ge", 0.6296, 0.3786, 0.0443], ["Ge", 0.8713, 0.1292, 0.0477], ["Ge", 0.6201, 0.8689, 0.0433], ["Ge", 0.8768, 0.617, 0.0463], ["Ge", 0.98, 0.2637, 0.0024], ["Ge", 0.281, 0.9807, 0.9996], ["Ge", 0.0108, 0.7301, 0.0041], ["Ge", 0.2269, 0.5346, 0.0017], ["Ge", 0.5218, 0.2307, 0.0051], ["Ge", 0.7256, 0.025, 0.0051], ["Ge", 0.4721, 0.7589, 0.0022], ["Ge", 0.7762, 0.4781, 0.9994], ["Ti", 0.4842, 0.4435, 0.7236], ["O", 0.5744, 0.0518, 0.5929], ["O", 0.3804, 0.8712, 0.9808], ["O", 0.535, 0.6809, 0.9613], ["O", 0.4339, 0.6777, 0.5428], ["Ti", 0.1113, 0.094, 0.9237], ["O", 0.6157, 0.0987, 0.7969], ["O", 0.086, 0.019, 0.48], ["O", 0.2192, 0.4021, 0.8257], ["O", 0.3405, 0.1619, 0.5945], ["O", 0.7877, 0.6566, 0.8086], ["Ti", 0.8938, 0.9599, 0.8315], ["Ti", 0.5343, 0.9003, 0.6097], ["O", 0.7242, 0.6901, 0.7227], ["O", 0.881, 0.9931, 0.6588], ["O", 0.3679, 0.4151, 0.6822], ["O", 0.0906, 0.5272, 0.6727], ["O", 0.8812, 0.3714, 0.9834], ["Ti", 0.8343, 0.0903, 0.6063], ["O", 0.9906, 0.1484, 0.6196], ["Ti", 0.5595, 0.4662, 0.8276], ["O", 0.5428, 0.2869, 0.7346], ["O", 0.1865, 0.1156, 0.6499], ["O", 0.7583, 0.222, 0.7355], ["O", 0.7263, 0.5313, 0.9518], ["O", 0.7458, 0.7884, 0.4993], ["O", 0.5599, 0.5053, 0.5973], ["Ti", 0.8965, 0.8925, 0.9226], ["O", 0.649, 0.4017, 0.6736], ["O", 0.3683, 0.9074, 0.5713], ["Ti", 0.2749, 0.9956, 0.6088], ["O", 0.8552, 0.4045, 0.6301], ["O", 0.5254, 0.8286, 0.7149], ["O", 0.1661, 0.4974, 0.7576], ["Ti", 0.6152, 0.9337, 0.7734], ["O", 0.4941, 0.2384, 0.6509], ["O", 0.9122, 0.8677, 0.4528], ["O", 0.4267, 0.5525, 0.8332], ["O", 0.1227, 0.1768, 0.8758], ["O", 0.4286, 0.3026, 0.9712], ["O", 0.3485, 0.1203, 0.7083], ["Ti", 0.6307, 0.2429, 0.684], ["O", 0.3149, 0.8057, 0.4847], ["O", 0.2096, 0.3774, 0.9116], ["O", 0.3864, 0.0534, 0.8437], ["Ti", 0.45, 0.6185, 0.5945], ["Ti", 0.1873, 0.3218, 0.7717], ["O", 0.5441, 0.3046, 0.8246], ["Ti", 0.65, 0.2407, 0.7791], ["O", 0.7483, 0.9237, 0.8159], ["O", 0.165, 0.0786, 0.5647], ["O", 0.6301, 0.4838, 0.7739], ["Ti", 0.7647, 0.5822, 0.76], ["O", 0.3377, 0.6837, 0.768], ["Ti", 0.4943, 0.1897, 0.5957], ["O", 0.9965, 0.8455, 0.8138], ["O", 0.4946, 0.7352, 0.6322], ["Ti", 0.1276, 0.7852, 0.7915], ["O", 0.763, 0.4572, 0.5621], ["O", 0.1168, 0.6328, 0.9824], ["Ti", 0.8145, 0.3611, 0.8617], ["O", 0.3226, 0.5124, 0.9611], ["Ti", 0.7113, 0.7668, 0.8389], ["O", 0.3047, 0.5596, 0.6088], ["Ti", 0.2882, 0.5559, 0.8026], ["O", 0.1361, 0.6367, 0.4664], ["O", 0.6596, 0.8776, 0.6517], ["Ti", 0.1325, 0.2182, 0.599], ["O", 0.6356, 0.139, 0.9796], ["O", 0.3053, 0.8702, 0.7105], ["O", 0.7176, 0.6286, 0.6444], ["O", 0.9068, 0.5265, 0.7433], ["O", 0.3852, 0.4445, 0.7644], ["Ti", 0.7052, 0.4846, 0.6258], ["O", 0.2418, 0.0601, 0.9548], ["Ti", 0.7044, 0.9208, 0.5269], ["Ti", 0.0274, 0.0666, 0.6746], ["O", 0.217, 0.9154, 0.7959], ["O", 0.9686, 0.3917, 0.8697], ["O", 0.0341, 0.2982, 0.7831], ["Ti", 0.2435, 0.4961, 0.6543], ["O", 0.1954, 0.2403, 0.4871], ["O", 0.1762, 0.6607, 0.823], ["Ti", 0.3731, 0.3881, 0.9271], ["O", 0.8561, 0.0448, 0.8828], ["O", 0.4499, 0.9828, 0.765], ["O", 0.7699, 0.2673, 0.905], ["O", 0.731, 0.1485, 0.6506], ["Ti", 0.4372, 0.994, 0.7037], ["O", 0.9803, 0.1612, 0.715], ["Ti", 0.6218, 0.7211, 0.68], ["O", 0.569, 0.4861, 0.4914], ["Ti", 0.6463, 0.3889, 0.5274], ["O", 0.7419, 0.9373, 0.7356], ["O", 0.6962, 0.4749, 0.8599], ["O", 0.751, 0.0438, 0.4943], ["O", 0.0184, 0.1795, 0.9586], ["Ti", 0.1248, 0.3386, 0.8681], ["O", 0.9219, 0.7853, 0.9638], ["O", 0.5658, 0.1622, 0.4626], ["Ti", 0.3899, 0.7193, 0.7185], ["O", 0.5518, 0.2904, 0.5561], ["Ti", 0.7304, 0.9934, 0.6841], ["O", 0.2577, 0.184, 0.7868], ["O", 0.4081, 0.9721, 0.6448], ["O", 0.1874, 0.8762, 0.6315], ["O", 0.5386, 0.9265, 0.4946], ["Ti", 0.4258, 0.8293, 0.5248], ["O", 0.2702, 0.6628, 0.6837], ["O", 0.8117, 0.2183, 0.5732], ["O", 0.7934, 0.2855, 0.811], ["O", 0.0892, 0.7264, 0.7356], ["O", 0.3744, 0.3782, 0.4595], ["O", 0.0447, 0.9493, 0.9169], ["Ti", 0.8875, 0.3554, 0.5797], ["O", 0.0479, 0.3238, 0.5696], ["O", 0.5866, 0.8007, 0.802], ["O", 0.6321, 0.7011, 0.8819], ["Ti", 0.9116, 0.2069, 0.7644], ["O", 0.21, 0.3376, 0.632], ["O", 0.4072, 0.2535, 0.8913], ["O", 0.2001, 0.2927, 0.7144], ["Ti", 0.4891, 0.1685, 0.8578], ["Ti", 0.0571, 0.5662, 0.7258], ["O", 0.8434, 0.82, 0.877], ["O", 0.0797, 0.9381, 0.7018], ["O", 0.9261, 0.0794, 0.7961], ["Ti", 0.6029, 0.5902, 0.9213], ["Ti", 0.202, 0.0932, 0.5073], ["O", 0.3497, 0.0501, 0.4932], ["Ti", 0.7384, 0.1149, 0.9133], ["O", 0.5094, 0.604, 0.7045], ["O", 0.4987, 0.4748, 0.9061], ["Ti", 0.3184, 0.037, 0.7939], ["O", 0.8006, 0.9691, 0.5724], ["O", 0.7848, 0.9894, 0.9548], ["O", 0.5837, 0.0683, 0.701], ["Ti", 0.1756, 0.818, 0.6852], ["Ti", 0.2956, 0.2449, 0.6753], ["O", 0.6026, 0.0909, 0.889], ["O", 0.5877, 0.8384, 0.5618], ["O", 0.7412, 0.302, 0.4933]]}, "structure_after_r2scan": {"lattice_angstrom": [[11.361, 0.0, 0.0], [0.0, 11.361, 0.0], [0.0, 0.0, 32.125]], "sites_fractional": [["Ge", 0.0077, 0.9818, 0.4366], ["Ge", 0.2598, 0.2802, 0.4374], ["Ge", 0.0218, 0.5249, 0.4607], ["Ge", 0.2405, 0.7275, 0.4385], ["Ge", 0.4772, 0.0249, 0.454], ["Ge", 0.7229, 0.1671, 0.4633], ["Ge", 0.4969, 0.4562, 0.4389], ["Ge", 0.7831, 0.7848, 0.4424], ["Ge", 0.1104, 0.3971, 0.3994], ["Ge", 0.3683, 0.1265, 0.3954], ["Ge", 0.1341, 0.8658, 0.3924], ["Ge", 0.3873, 0.6153, 0.3989], ["Ge", 0.6462, 0.3513, 0.3973], ["Ge", 0.8688, 0.1286, 0.4039], ["Ge", 0.6178, 0.8863, 0.4011], ["Ge", 0.8824, 0.6154, 0.4021], ["Ge", 0.9981, 0.2543, 0.3569], ["Ge", 0.251, 0.9992, 0.3517], ["Ge", 0.9951, 0.744, 0.3541], ["Ge", 0.2515, 0.5001, 0.3543], ["Ge", 0.5023, 0.2506, 0.3538], ["Ge", 0.749, 0.0014, 0.3558], ["Ge", 0.5043, 0.7516, 0.3554], ["Ge", 0.7488, 0.5006, 0.3551], ["Ge", 0.125, 0.125, 0.3094], ["Ge", 0.375, 0.375, 0.3094], ["Ge", 0.125, 0.625, 0.3094], ["Ge", 0.375, 0.875, 0.3094], ["Ge", 0.625, 0.125, 0.3094], ["Ge", 0.875, 0.375, 0.3094], ["Ge", 0.625, 0.625, 0.3094], ["Ge", 0.875, 0.875, 0.3094], ["Ge", 0.0, 0.0, 0.2652], ["Ge", 0.25, 0.25, 0.2652], ["Ge", 0.0, 0.5, 0.2652], ["Ge", 0.25, 0.75, 0.2652], ["Ge", 0.5, 0.0, 0.2652], ["Ge", 0.75, 0.25, 0.2652], ["Ge", 0.5, 0.5, 0.2652], ["Ge", 0.75, 0.75, 0.2652], ["Ge", 0.125, 0.375, 0.221], ["Ge", 0.375, 0.125, 0.221], ["Ge", 0.125, 0.875, 0.221], ["Ge", 0.375, 0.625, 0.221], ["Ge", 0.625, 0.375, 0.221], ["Ge", 0.875, 0.125, 0.221], ["Ge", 0.625, 0.875, 0.221], ["Ge", 0.875, 0.625, 0.221], ["Ge", 0.0, 0.25, 0.1768], ["Ge", 0.25, 0.0, 0.1768], ["Ge", 0.0, 0.75, 0.1768], ["Ge", 0.25, 0.5, 0.1768], ["Ge", 0.5, 0.25, 0.1768], ["Ge", 0.75, 0.0, 0.1768], ["Ge", 0.5, 0.75, 0.1768], ["Ge", 0.75, 0.5, 0.1768], ["Ge", 0.125, 0.125, 0.1326], ["Ge", 0.375, 0.375, 0.1326], ["Ge", 0.125, 0.625, 0.1326], ["Ge", 0.375, 0.875, 0.1326], ["Ge", 0.625, 0.125, 0.1326], ["Ge", 0.875, 0.375, 0.1326], ["Ge", 0.625, 0.625, 0.1326], ["Ge", 0.875, 0.875, 0.1326], ["Ge", 0.0007, 0.9993, 0.0874], ["Ge", 0.2518, 0.2494, 0.0863], ["Ge", 0.0038, 0.4946, 0.0879], ["Ge", 0.2451, 0.7567, 0.0897], ["Ge", 0.503, 0.996, 0.0894], ["Ge", 0.7465, 0.2537, 0.0894], ["Ge", 0.4991, 0.5012, 0.0875], ["Ge", 0.7518, 0.7481, 0.0869], ["Ge", 0.1295, 0.3755, 0.0397], ["Ge", 0.3818, 0.1188, 0.0446], ["Ge", 0.1263, 0.8776, 0.0411], ["Ge", 0.367, 0.6302, 0.0475], ["Ge", 0.6277, 0.3782, 0.0426], ["Ge", 0.8721, 0.1291, 0.0463], ["Ge", 0.6212, 0.8706, 0.0424], ["Ge", 0.8781, 0.6186, 0.0441], ["Ge", 0.9764, 0.2661, 0.0011], ["Ge", 0.2786, 0.981, 0.9989], ["Ge", 0.0186, 0.7259, 0.0017], ["Ge", 0.2334, 0.5326, 0.9997], ["Ge", 0.5219, 0.2297, 0.0022], ["Ge", 0.7268, 0.0248, 0.0041], ["Ge", 0.471, 0.7647, 0.0015], ["Ge", 0.7749, 0.4781, 0.9984], ["Ti", 0.4408, 0.4466, 0.7299], ["O", 0.5236, 0.0483, 0.5869], ["O", 0.3773, 0.8729, 0.9793], ["O", 0.5248, 0.6879, 0.958], ["O", 0.4205, 0.6679, 0.5361], ["Ti", 0.1047, 0.0931, 0.9226], ["O", 0.5941, 0.1069, 0.7939], ["O", 0.0975, 0.0117, 0.4807], ["O", 0.1873, 0.4034, 0.825], ["O", 0.3024, 0.1909, 0.5715], ["O", 0.7823, 0.6645, 0.8031], ["Ti", 0.885, 0.9655, 0.8318], ["Ti", 0.5103, 0.8944, 0.6049], ["O", 0.7018, 0.6848, 0.7176], ["O", 0.8597, 0.9854, 0.6585], ["O", 0.3442, 0.4096, 0.6851], ["O", 0.0743, 0.5097, 0.6697], ["O", 0.8765, 0.3707, 0.9802], ["Ti", 0.8221, 0.0828, 0.6049], ["O", 0.9841, 0.1282, 0.617], ["Ti", 0.5497, 0.4672, 0.8317], ["O", 0.5339, 0.3035, 0.727], ["O", 0.1859, 0.0953, 0.646], ["O", 0.7383, 0.2081, 0.7306], ["O", 0.7182, 0.5325, 0.9511], ["O", 0.7439, 0.7832, 0.4966], ["O", 0.5689, 0.4989, 0.5808], ["Ti", 0.8895, 0.8902, 0.9218], ["O", 0.6413, 0.3682, 0.6511], ["O", 0.3493, 0.887, 0.5684], ["Ti", 0.2421, 0.9576, 0.6066], ["O", 0.8623, 0.4043, 0.6231], ["O", 0.4963, 0.8072, 0.7016], ["O", 0.1416, 0.492, 0.754], ["Ti", 0.6036, 0.9391, 0.7769], ["O", 0.4466, 0.2244, 0.6453], ["O", 0.9139, 0.8652, 0.4507], ["O", 0.4041, 0.539, 0.8305], ["O", 0.1182, 0.176, 0.8748], ["O", 0.4416, 0.2848, 0.9606], ["O", 0.3197, 0.0912, 0.7159], ["Ti", 0.5942, 0.235, 0.6746], ["O", 0.3142, 0.8051, 0.4787], ["O", 0.2042, 0.3779, 0.9134], ["O", 0.3776, 0.0636, 0.8291], ["Ti", 0.4439, 0.5998, 0.5859], ["Ti", 0.1663, 0.3163, 0.7697], ["O", 0.5384, 0.3098, 0.8217], ["Ti", 0.6378, 0.2459, 0.7731], ["O", 0.7402, 0.9275, 0.8154], ["O", 0.154, 0.0433, 0.5655], ["O", 0.6007, 0.4946, 0.7744], ["Ti", 0.7401, 0.5829, 0.7574], ["O", 0.3633, 0.6035, 0.7527], ["Ti", 0.4541, 0.1928, 0.5865], ["O", 0.9854, 0.8454, 0.813], ["O", 0.4809, 0.7185, 0.6224], ["Ti", 0.1071, 0.7919, 0.7843], ["O", 0.7704, 0.4494, 0.5555], ["O", 0.1239, 0.6293, 0.9787], ["Ti", 0.8054, 0.3508, 0.8575], ["O", 0.3346, 0.5002, 0.9606], ["Ti", 0.7056, 0.7651, 0.837], ["O", 0.3082, 0.5261, 0.6046], ["Ti", 0.2715, 0.5381, 0.7991], ["O", 0.1338, 0.6379, 0.4625], ["O", 0.6393, 0.8715, 0.6459], ["Ti", 0.1366, 0.202, 0.5952], ["O", 0.6355, 0.1359, 0.9772], ["O", 0.2826, 0.8387, 0.7106], ["O", 0.7113, 0.6184, 0.6372], ["O", 0.8756, 0.5177, 0.7381], ["O", 0.3394, 0.3896, 0.7672], ["Ti", 0.7105, 0.4765, 0.6145], ["O", 0.2338, 0.0547, 0.9532], ["Ti", 0.6935, 0.9129, 0.5235], ["Ti", 0.0076, 0.0545, 0.6714], ["O", 0.202, 0.9186, 0.7859], ["O", 0.957, 0.3815, 0.8688], ["O", 0.0052, 0.3052, 0.7736], ["Ti", 0.231, 0.4802, 0.6507], ["O", 0.1994, 0.2294, 0.4853], ["O", 0.184, 0.6722, 0.8095], ["Ti", 0.3735, 0.3817, 0.9228], ["O", 0.8363, 0.0482, 0.8807], ["O", 0.4439, 0.958, 0.76], ["O", 0.7474, 0.2638, 0.9009], ["O", 0.7029, 0.1328, 0.6451], ["Ti", 0.421, 0.9683, 0.7003], ["O", 0.9631, 0.1526, 0.7103], ["Ti", 0.6078, 0.7017, 0.6713], ["O", 0.5633, 0.4843, 0.4883], ["Ti", 0.6345, 0.3906, 0.5261], ["O", 0.7056, 0.9333, 0.733], ["O", 0.7023, 0.4713, 0.8547], ["O", 0.7469, 0.037, 0.493], ["O", 0.0129, 0.1811, 0.9565], ["Ti", 0.1156, 0.3365, 0.871], ["O", 0.9307, 0.7831, 0.9608], ["O", 0.5683, 0.1527, 0.4561], ["Ti", 0.378, 0.6918, 0.7063], ["O", 0.5404, 0.2819, 0.5518], ["Ti", 0.7032, 0.9856, 0.6796], ["O", 0.2131, 0.1739, 0.7859], ["O", 0.3785, 0.9526, 0.6426], ["O", 0.1558, 0.8435, 0.6276], ["O", 0.537, 0.9159, 0.4906], ["Ti", 0.4184, 0.8226, 0.5208], ["O", 0.2522, 0.6458, 0.6739], ["O", 0.805, 0.2116, 0.5716], ["O", 0.7792, 0.2824, 0.8044], ["O", 0.0666, 0.713, 0.73], ["O", 0.3743, 0.3717, 0.4555], ["O", 0.0316, 0.9547, 0.9101], ["Ti", 0.89, 0.3434, 0.5739], ["O", 0.0483, 0.2997, 0.5646], ["O", 0.5779, 0.7993, 0.803], ["O", 0.6261, 0.6855, 0.8777], ["Ti", 0.8933, 0.2017, 0.7598], ["O", 0.1984, 0.316, 0.6327], ["O", 0.3878, 0.2595, 0.8811], ["O", 0.1786, 0.2744, 0.713], ["Ti", 0.4777, 0.1682, 0.8508], ["Ti", 0.0305, 0.5497, 0.7215], ["O", 0.8319, 0.8198, 0.8763], ["O", 0.0675, 0.927, 0.6986], ["O", 0.9172, 0.079, 0.7944], ["Ti", 0.5948, 0.5912, 0.9215], ["Ti", 0.2118, 0.087, 0.5094], ["O", 0.3547, 0.0417, 0.4918], ["Ti", 0.7167, 0.1129, 0.9121], ["O", 0.5011, 0.5834, 0.6904], ["O", 0.5014, 0.4715, 0.8992], ["Ti", 0.3014, 0.0402, 0.7797], ["O", 0.7788, 0.965, 0.5719], ["O", 0.7786, 0.9855, 0.9529], ["O", 0.5519, 0.0613, 0.693], ["Ti", 0.1513, 0.7975, 0.6842], ["Ti", 0.2752, 0.2191, 0.6766], ["O", 0.5826, 0.088, 0.8857], ["O", 0.5734, 0.8341, 0.558], ["O", 0.7295, 0.2975, 0.4932]]}, "definitions": "The barrier for holes is the channel's valence edge less the insulator's, and that for electrons is the insulator's conduction edge less the channel's. By our own rule, the glass's valence edge passes over one filled level for every 20 anions, which in oxides usually puts it 0.2 to 0.7 eV under the highest, and with nitrogen can put it further. Its conduction edge passes over up to as many empty levels that are spread over fewer than ten atoms.", "run_times": ["r²SCAN and HSE06 on the channel's crystal in our DFT code (8 atoms): 44 s on 16 vCPUs (Intel Xeon).", "melt, quench and vibrations of the glass with PET-MAD, 6 runs (105 atoms): 1,273 to 3,228 s each on 4 vCPUs (AMD EPYC, Intel Xeon).", "r²SCAN relaxation of the glass in our DFT code, 6 runs (105 atoms): 143 to 1,404 s each on 16 vCPUs (AMD EPYC, Intel Xeon).", "levels of the glass in our DFT code, once with HSE06 and twice with dielectric-dependent PBE0, 6 runs (105 atoms): 282 to 732 s each on 16 vCPUs (AMD EPYC).", "melt and quench of the insulator on the channel with PET-MAD, 10 runs (230 atoms): 546 to 1,151 s each on 16 vCPUs (AMD EPYC, Intel Xeon).", "r²SCAN relaxation of the stack in our DFT code, 10 runs (230 atoms): 224 to 449 s each on 16 vCPUs (AMD EPYC, Intel Xeon)."]}